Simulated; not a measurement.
{"formula": "GaAlTe2", "space_group": "P-6m2", "property": "lattice thermal conductivity", "of": {"temperature_K": 300}, "method": {"name": "the phonons' Boltzmann equation with three-phonon, four-phonon and isotope scattering, and wave-like tunnelling between branches, on forces from r²SCAN+rVV10", "program": "The DFT code, phono3py 4.13 and FourPhonon 1.3, with our own scripts for the force constants", "known_error": "In our test of r²SCAN+rVV10 near 300 K on 14 crystals of layers or chains, and none of molecules, it was typically a factor of 1.4 from the measured value, and mostly too high."}, "notes": ["Ga and Al are ordered here on sites with like surroundings, over which a real sample may mix them at random. The conductivity is the ordered model's. Scattering by disorder is left out, so the disordered alloy's may be several times lower, above all where it mixes unlike masses.", "The conductivity is a mean over directions, for the perfect lattice as it is at 0 K, whether or not that survives to this temperature.", "The force constants were fitted to the forces in 108 randomly displaced supercells, with Born charges found by perturbation theory with r²SCAN.", "Across weak bonds the value is the least sure: in three layered crystals, other random supercells moved it by 11 to 24%, and the ratio of the best direction to the worst by up to 37%.", "The strongest bonds set the cubic forces' share, which says little of a loosely held atom.", "The carriers' medians are weighted by the heat that each mode carries, and that of the free path needn't be the product of the other two. These medians follow whichever modes still carry the heat, so more scattering can raise them.", "The carriers' speed along a direction is only its part that way, and the figures that name no direction are of the mean.", "Branches are counted from the lowest at each wavevector.", "The phonons' mesh has 1,445 wavevectors, and a listed mode's share of the heat is that of all its equivalent wavevectors together. The modes nearest Γ also stand for the longer waves that the mesh misses, so their shares, and those of the lowest frequencies, depend on the mesh.", "The grains' walls are taken to scatter every phonon. The values by axis within one grain include tunnelling.", "An element's sites are numbered in the order in which the structure lists them.", "Wavevectors q are in the reciprocal axes of the conventional cell.", "The values leave out spin–orbit coupling.", "The remaining notes are on the crystal's structure and ground state.", "Without spin–orbit coupling, a narrow gap in r²SCAN+rVV10 of a compound of Sb, Te, Hg or Tl can be too wide as well as too narrow."], "caution": "The crystal's structure or ground state is in some doubt; see the notes after the results.", "structure": {"cell": {"a": 4.076, "c": 17.142}, "sites": [["Ga", "2g", 0, 0, 0.0708], ["Al", "2h", "1/3", "2/3", 0.4253], ["Te", "2g", 0, 0, 0.3513], ["Te", "2i", "2/3", "1/3", 0.144]], "relaxed_in": "r²SCAN+rVV10", "starting_structure": "a calculated one, made by putting other elements into a structure from the Materials Project or the Crystallography Open Database and relaxing it with the learned potential PET-OMat"}, "values": {"conductivity_W_per_m_K": 13, "conductivity_by_axis_W_per_m_K": {"a": 19, "b": 19, "c": 1.0}, "isotopically_pure_conductivity_W_per_m_K": 14, "conductivity_in_100_nm_grains_W_per_m_K": 6.3, "conductivity_by_axis_within_one_100_nm_grain_W_per_m_K": {"a": 9.2, "b": 9.2, "c": 0.39}, "frequency_below_which_heat_is_carried_in_100_nm_grains_cm-1": {"50%": 60, "90%": 89}, "percent_of_heat_by_the_lowest_three_branches_in_100_nm_grains": 27, "lattice_thermal_diffusivity_mm2_per_s": 10, "isochoric_heat_capacity_MJ_per_m3_K": 1.26, "heat_carriers": {"median_free_path_nm": 96, "median_speed_km_per_s": 1.8, "median_lifetime_ps": 44, "percent_of_heat_capacity_that_carries_half_the_heat": 3.7}, "heat_carriers_along_the_best_direction": {"median_speed_km_per_s": 1.5, "median_lifetime_ps": 44, "percent_of_heat_capacity_that_carries_half_the_heat": 2.6}, "heat_carriers_along_the_worst_direction": {"median_speed_km_per_s": 1.5, "median_lifetime_ps": 100, "percent_of_heat_capacity_that_carries_half_the_heat": 0.1}, "frequency_below_which_heat_is_carried_cm-1": {"50%": 50, "90%": 83}, "percent_of_heat_by_frequency_cm-1": {"0 to 20": 10, "20 to 30": 15, "30 to 40": 9, "40 to 50": 16, "50 to 60": 13, "60 to 70": 11, "70 to 80": 12, "80 to 90": 8, "90 to 100": 2, "over 100": 3}, "percent_of_heat_by_branch": {"1": 10, "2": 12, "3": 13, "4": 14, "5": 13, "6": 12, "7 to 24": 27}, "modes_that_carry_the_most_heat": [{"branch": 3, "at": "q = (1/17, 0, 0)", "equivalent_wavevectors": 6, "frequency_cm-1": 22, "speed_km_per_s": 3.8, "lifetime_ps": 240, "percent_of_heat": 3.8}, {"branch": 4, "at": "q = (1/17, 0, 1/5)", "equivalent_wavevectors": 12, "frequency_cm-1": 23, "speed_km_per_s": 3.6, "lifetime_ps": 140, "percent_of_heat": 3.2}, {"branch": 2, "at": "q = (1/17, 0, 0)", "equivalent_wavevectors": 6, "frequency_cm-1": 13, "speed_km_per_s": 2.3, "lifetime_ps": 460, "percent_of_heat": 2.7}, {"branch": 2, "at": "q = (1/17, 0, 1/5)", "equivalent_wavevectors": 12, "frequency_cm-1": 14, "speed_km_per_s": 2.2, "lifetime_ps": 210, "percent_of_heat": 1.9}, {"branch": 5, "at": "q = (2/17, 0, 1/5)", "equivalent_wavevectors": 12, "frequency_cm-1": 41, "speed_km_per_s": 3.0, "lifetime_ps": 77, "percent_of_heat": 1.1}, {"branch": 5, "at": "q = (1/17, 1/17, 1/5)", "equivalent_wavevectors": 12, "frequency_cm-1": 36, "speed_km_per_s": 3.0, "lifetime_ps": 68, "percent_of_heat": 0.9}, {"branch": 5, "at": "q = (2/17, 1/17, 1/5)", "equivalent_wavevectors": 24, "frequency_cm-1": 50, "speed_km_per_s": 2.2, "lifetime_ps": 56, "percent_of_heat": 0.8}, {"branch": 4, "at": "q = (2/17, 1/17, 2/5)", "equivalent_wavevectors": 24, "frequency_cm-1": 39, "speed_km_per_s": 2.2, "lifetime_ps": 53, "percent_of_heat": 0.8}], "heat_capacity_weighted_anharmonic_linewidth_percent_of_frequency": 0.6, "cubic_forces_at_classical_thermal_displacements_percent_of_harmonic": 18, "four_phonon_percent_of_heat_carrying_phonons_scattering": 13, "tunnelling_percent_of_conductivity": 0}, "ground_state": {"method": "r²SCAN+rVV10", "program": "dft", "energy_above_hull_meV_per_atom": 14, "magnetic_order": "none"}, "notes_on_the_results": {"notes": ["The conductivity would be 23% higher without four-phonon scattering, and 14% lower in the relaxation-time approximation.", "Our own correction for the longest sound waves, which phono3py's mesh samples poorly, gives 6% of the conductivity.", "By the fitted force constants, the lowest optical mode at Γ is 18 cm⁻¹, moving the atoms mostly perpendicular to c, with 74% of its kinetic energy on Te (46% on Te1 and 28% on Te2) and 16% on Ga; and the lowest mode of the waves that double the cell, at A, is 12 cm⁻¹, moving the atoms mostly perpendicular to c, with 64% of its kinetic energy on Te (64% on Te2) and 36% on Ga. Under 40 cm⁻¹ the fit can be off by tens of cm⁻¹, and can hide a weak instability. A mode can be low because its atoms are heavy, so these shares needn't show which atom is held most loosely.", "A separate calculation of its harmonic spectrum, by frozen waves, found no imaginary mode at its own wavevectors.", "The remaining notes are on the crystal's structure and ground state.", "The crystal lies 14 meV per atom above another structure of this formula, one from our own calculations in space group Cm."]}, "run_times": {"this_property": ["Drawing of randomly displaced supercells: 1 s on 4 vCPUs (AMD EPYC).", "r²SCAN+rVV10 single point, 86 runs: from 5 s (40 atoms, 4 k-points) to 31 s (40 atoms, 24 k-points) on 16 vCPUs (AMD EPYC), summing to 14 min.", "r²SCAN+rVV10 single point, 26 runs: from 13 s (32 atoms, 4 k-points) to 19 s (24 atoms, 9 k-points) on 4 vCPUs (AMD EPYC), summing to 7.0 min.", "r²SCAN DFPT permittivity and Born charges with their ground state (8 atoms, 128 k-points, 363-point k-mesh for the density and further k-points of its own for the field's response): 68 s on 4 vCPUs (Intel Xeon 6975P-C).", "phono3py and FourPhonon, phonon Boltzmann transport with three-phonon scattering and randomly sampled four-phonon processes, after a fit of force constants to given forces (8 atoms, 1,445 three-phonon q-points): 5.9 min on 16 vCPUs (AMD EPYC).", "Together these used 5.7 vCPU-hours."]}}